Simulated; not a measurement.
{"formula": "SrYAuTe2Se", "space_group": "Cmcm", "property": "band gap", "method": {"name": "HSE06, without phonons or spin–orbit coupling, but for the values that name the coupling", "program": "dft", "known_error": "In our tests on 150 semiconductors to which it gave 1 to 4 eV, HSE06 missed the measured gap by 0.3 eV on average, and was up to about 1 eV too narrow in ionic ones."}, "notes": ["The change that spin–orbit coupling makes to the gap is from HSE06 made self-consistent with it.", "In our tests on 16 gaps under 4 eV, HSE06 with the coupling was 0.2 eV narrower than measured on average, and it can be 1 eV narrower in an ionic crystal.", "Coordinates of k are in the reciprocal axes of the conventional cell."], "structure": {"cell": {"a": 4.325, "b": 14.495, "c": 10.779}, "sites": [["Sr", "4c", 0, 0.2606, 0.25], ["Y", "4a", 0, 0, 0], ["Au", "4c", 0, 0.5267, 0.25], ["Te", "8f", 0, 0.3523, 0.5553], ["Se", "4c", 0, 0.9185, 0.25]], "relaxed_in": "r²SCAN+rVV10", "starting_structure": "a calculated one from the Open Quantum Materials Database"}, "values": {"band_gap_eV": 1.38, "gap_type": "indirect", "valence_top_at": "Γ", "conduction_bottom_at": "zone-boundary point k = (0, 1, 0)", "least_direct_gap_eV": 1.47, "least_direct_gap_at": "Γ", "band_gap_with_spin_orbit_eV": 1.25, "least_direct_gap_with_spin_orbit_eV": 1.32}, "ground_state": {"method": "r²SCAN+rVV10", "program": "dft", "energy_above_hull_meV_per_atom": 63, "band_gap_eV": 1.02, "band_gap_with_spin_orbit_eV": 0.92, "magnetic_order": "none"}, "run_times": {"this_property": ["HSE06 single point with band energies (12 atoms, 60 k-points, bands at 2 k-points): 41 s on 16 vCPUs (AMD EPYC).", "HSE06 single point (12 atoms, 12 k-points): 11 s on 16 vCPUs (AMD EPYC).", "HSE06+SOC single point (12 atoms, 12 k-points): 66 s on 16 vCPUs (AMD EPYC).", "Together these used 31 vCPU-minutes."]}}